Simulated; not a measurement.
{"material": "amorphous Mg₀.₅Ti₀.₅O₁.₀₉N₀.₂₇ on GaN", "family": "amorphous insulators on GaN and silicon carbide", "design": {"channel": "GaN", "host": "Mg", "guest": "Ti", "share": 0.5, "nitrogen": 0.2}, "what": "one cell of amorphous Mg₀.₅Ti₀.₅O₁.₀₉N₀.₂₇", "formula": "Mg25Ti25N14O54", "method": "Quenched from the melt with the learned potential PET-MAD, which also gave the vibrations, and relaxed with its cell in r²SCAN (our DFT code). The gap with vibrations is from one snapshot, so its difference from the gap at rest is noisy. A gap is at Γ. It passes over one filled level for every 20 anions, and up to as many empty ones that are spread over fewer than ten atoms. The optical permittivity is from r²SCAN in VASP.", "check_against_measurements": {"summary": "Barriers for holes were compared with 18 photoemission values from three groups, mostly of simple oxides on GaN. A change of insulator within one group's values was 0.63 eV off, against 1.03 eV for predicting no change, but among the metal oxides alone it was hardly better than predicting no change. Barriers for electrons failed the same check (1.6 eV off, no better than no change), and oxynitrides, the interface's own dipole and the other properties are unchecked.", "properties": {"barrier for holes": {"bar": "missed, with an error in a change of 0.63 eV, where 0.5 was allowed and predicting no change gives 1.03", "least_change_taken_as_resolved": "0.65 eV"}}, "failed": {"barrier for electrons": "an error in a change of 1.63 eV, against a bar of 0.50 and 1.60 for predicting no change"}}, "known_limit": "Against 12 measured cases on GaN and SiC, ten of this method's conduction edges were within about 0.8 eV, as often high as low. MgO's was about 3 eV too low, and that of an oxide of Al and Ti 1.5 eV too high. So a change in the barrier for electrons between insulators was no better than predicting none.", "caveats": ["By our own rule, a cell is partly crystallised if its cations' strongest Bragg peak is over half a perfect crystal's. Glassy ones have 0.15 to 0.4 of it, and some lie between.", "The hybrid's gaps of these glasses can miss those of real films by about 2 eV either way. Silica's is 9.9 eV against a measured 8.9 (Afanas'ev and Stesmans, 2000), and MgO's barriers on GaN are 2.3 eV for holes and 0.1 for electrons, against a measured 1.2 and 2.8 (Supardan and colleagues, 2019)."], "quench_ps": 14.7, "partly_crystallised": false, "density_g_cm3": 3.443, "optical_permittivity_zz": 4.57, "gap_ev": {"r2scan": 2.868, "hse06": 3.889, "dielectric_dependent_pbe0": 4.372, "dielectric_dependent_pbe0_with_vibrations": 4.204}, "cations": {"Mg": {"anions_around": 5.2, "median_bond_angstrom": 2.069}, "Ti": {"anions_around": 5.32, "median_bond_angstrom": 1.924}}, "largest_force_left_ev_angstrom": 0.033, "structure_from_learned_potential": {"lattice_angstrom": [[11.157, 0.0, 0.0], [0.0, 11.157, 0.0], [0.0, 0.0, 11.157]], "sites_fractional": [["O", 0.191, 0.5952, 0.593], ["O", 0.8604, 0.0671, 0.0015], ["Ti", 0.1997, 0.5238, 0.4401], ["O", 0.2492, 0.4851, 0.2769], ["Mg", 0.4073, 0.054, 0.6806], ["Mg", 0.9341, 0.3216, 0.818], ["Mg", 0.8828, 0.4503, 0.4445], ["Mg", 0.1002, 0.36, 0.2573], ["O", 0.585, 0.6509, 0.1586], ["Ti", 0.282, 0.1142, 0.3921], ["O", 0.0285, 0.6257, 0.2044], ["Mg", 0.9845, 0.7166, 0.3552], ["Ti", 0.5309, 0.1031, 0.2238], ["N", 0.9513, 0.021, 0.6279], ["Mg", 0.2049, 0.6508, 0.2124], ["Ti", 0.3763, 0.3705, 0.3237], ["Mg", 0.6544, 0.597, 0.3104], ["O", 0.807, 0.5592, 0.0648], ["O", 0.4794, 0.2387, 0.7174], ["Mg", 0.5493, 0.1227, 0.4769], ["O", 0.5498, 0.129, 0.059], ["Mg", 0.2032, 0.0369, 0.9097], ["O", 0.3248, 0.1724, 0.9553], ["Mg", 0.8455, 0.2064, 0.327], ["O", 0.8296, 0.2009, 0.7448], ["O", 0.4161, 0.7175, 0.5014], ["Mg", 0.938, 0.0677, 0.8206], ["Ti", 0.8227, 0.9033, 0.9965], ["O", 0.3426, 0.904, 0.3867], ["O", 0.7013, 0.1692, 0.2244], ["O", 0.061, 0.4363, 0.4195], ["O", 0.9683, 0.2386, 0.2138], ["O", 0.0544, 0.5914, 0.9622], ["Mg", 0.7253, 0.1826, 0.0405], ["O", 0.1328, 0.0751, 0.4746], ["O", 0.924, 0.2663, 0.5032], ["N", 0.9597, 0.8143, 0.0226], ["O", 0.1918, 0.3511, 0.651], ["O", 0.4917, 0.458, 0.9527], ["Mg", 0.4945, 0.2861, 0.9814], ["Ti", 0.9958, 0.9678, 0.4538], ["Ti", 0.7527, 0.6879, 0.5123], ["Ti", 0.6329, 0.3317, 0.2641], ["Ti", 0.9086, 0.8444, 0.6657], ["N", 0.141, 0.3199, 0.0813], ["O", 0.5731, 0.9932, 0.3429], ["O", 0.5243, 0.4645, 0.2807], ["O", 0.6519, 0.3655, 0.1017], ["Ti", 0.4686, 0.5671, 0.5496], ["N", 0.2328, 0.2605, 0.346], ["Ti", 0.6096, 0.7954, 0.0949], ["Mg", 0.6062, 0.6433, 0.8032], ["Ti", 0.3403, 0.9142, 0.2203], ["N", 0.503, 0.2344, 0.3293], ["O", 0.6465, 0.7849, 0.4075], ["O", 0.8726, 0.3281, 0.9865], ["O", 0.7609, 0.3698, 0.3491], ["O", 0.9971, 0.4743, 0.7562], ["Ti", 0.3888, 0.5466, 0.8605], ["Mg", 0.7443, 0.9251, 0.3344], ["O", 0.8302, 0.6212, 0.3721], ["Ti", 0.9486, 0.6462, 0.0676], ["O", 0.0792, 0.8533, 0.555], ["Mg", 0.1031, 0.2739, 0.5118], ["O", 0.8314, 0.9247, 0.8062], ["O", 0.0066, 0.8922, 0.3064], ["N", 0.4645, 0.5407, 0.7114], ["O", 0.3752, 0.1506, 0.5229], ["O", 0.7427, 0.8791, 0.1572], ["Ti", 0.63, 0.1882, 0.7546], ["O", 0.0508, 0.2011, 0.8741], ["N", 0.2935, 0.8892, 0.6568], ["N", 0.7612, 0.7387, 0.6815], ["Ti", 0.4998, 0.8613, 0.4543], ["Mg", 0.1852, 0.4834, 0.0145], ["O", 0.8703, 0.8224, 0.4934], ["O", 0.2381, 0.1068, 0.7348], ["Mg", 0.0865, 0.7587, 0.876], ["O", 0.2193, 0.8256, 0.1473], ["O", 0.463, 0.6889, 0.915], ["N", 0.2455, 0.6669, 0.8135], ["O", 0.1683, 0.6784, 0.3852], ["Ti", 0.865, 0.5921, 0.7327], ["Mg", 0.2099, 0.263, 0.8141], ["Mg", 0.465, 0.5206, 0.1159], ["Ti", 0.2732, 0.2121, 0.1089], ["Mg", 0.3415, 0.7604, 0.0219], ["Mg", 0.4716, 0.0061, 0.9623], ["Mg", 0.3654, 0.317, 0.6094], ["O", 0.5251, 0.9646, 0.566], ["O", 0.6232, 0.5749, 0.4936], ["N", 0.4678, 0.8837, 0.1195], ["Ti", 0.1532, 0.9792, 0.6661], ["Mg", 0.2387, 0.7729, 0.5205], ["O", 0.1211, 0.0754, 0.0732], ["N", 0.6728, 0.8208, 0.9389], ["Ti", 0.7468, 0.4321, 0.9821], ["N", 0.3654, 0.4473, 0.4771], ["N", 0.5779, 0.0357, 0.8067], ["O", 0.2491, 0.4331, 0.8567], ["O", 0.332, 0.9042, 0.9054], ["O", 0.0867, 0.9346, 0.8156], ["Mg", 0.0637, 0.9175, 0.1415], ["Ti", 0.0165, 0.2125, 0.0569], ["O", 0.6789, 0.1641, 0.5815], ["O", 0.3053, 0.5964, 0.0763], ["O", 0.5294, 0.7941, 0.7306], ["Ti", 0.3612, 0.7932, 0.7782], ["O", 0.6568, 0.2759, 0.8939], ["O", 0.8472, 0.0525, 0.4151], ["Ti", 0.845, 0.1487, 0.5849], ["Ti", 0.6565, 0.8871, 0.7833], ["Ti", 0.158, 0.5214, 0.7351], ["O", 0.7471, 0.5242, 0.8331], ["O", 0.8428, 0.5436, 0.5847], ["O", 0.3847, 0.3292, 0.135], ["O", 0.9849, 0.7134, 0.74], ["N", 0.3408, 0.0803, 0.2194]]}, "structure_after_r2scan": {"lattice_angstrom": [[10.843, -0.032, -0.058], [-0.032, 11.049, -0.149], [-0.058, -0.149, 11.533]], "sites_fractional": [["O", 0.2061, 0.5956, 0.5931], ["O", 0.8532, 0.0673, 0.9928], ["Ti", 0.2073, 0.5316, 0.4401], ["O", 0.2669, 0.4949, 0.2846], ["Mg", 0.4065, 0.0472, 0.6707], ["Mg", 0.9394, 0.3303, 0.8244], ["Mg", 0.885, 0.4461, 0.4449], ["Mg", 0.1005, 0.3711, 0.2539], ["O", 0.5643, 0.6605, 0.1728], ["Ti", 0.2844, 0.1178, 0.3786], ["O", 0.0272, 0.612, 0.1987], ["Mg", 0.9807, 0.7068, 0.3456], ["Ti", 0.5454, 0.0939, 0.2182], ["N", 0.9699, 0.0335, 0.6205], ["Mg", 0.2065, 0.6482, 0.2139], ["Ti", 0.386, 0.3717, 0.3293], ["Mg", 0.6467, 0.6079, 0.3152], ["O", 0.7839, 0.5724, 0.0589], ["O", 0.4712, 0.2468, 0.7223], ["Mg", 0.556, 0.1146, 0.4707], ["O", 0.5491, 0.1288, 0.0606], ["Mg", 0.1869, 0.0456, 0.9154], ["O", 0.3245, 0.1711, 0.9613], ["Mg", 0.8535, 0.1969, 0.3294], ["O", 0.8339, 0.2103, 0.7434], ["O", 0.4186, 0.7131, 0.5036], ["Mg", 0.9271, 0.074, 0.8248], ["Ti", 0.8146, 0.9041, 0.0214], ["O", 0.3438, 0.8939, 0.3853], ["O", 0.71, 0.1546, 0.2211], ["O", 0.0687, 0.4375, 0.4181], ["O", 0.9654, 0.2444, 0.2108], ["O", 0.0363, 0.5891, 0.9591], ["Mg", 0.7258, 0.1868, 0.0407], ["O", 0.1253, 0.0786, 0.4332], ["O", 0.9261, 0.2688, 0.5069], ["N", 0.9614, 0.8148, 0.0304], ["O", 0.1994, 0.3477, 0.6507], ["O", 0.5149, 0.4642, 0.9638], ["Mg", 0.4941, 0.2871, 0.9887], ["Ti", 0.9952, 0.9678, 0.4533], ["Ti", 0.757, 0.6776, 0.518], ["Ti", 0.6395, 0.3274, 0.2621], ["Ti", 0.9051, 0.8468, 0.6596], ["N", 0.1434, 0.3267, 0.0836], ["O", 0.5688, 0.9805, 0.3372], ["O", 0.5354, 0.4626, 0.2823], ["O", 0.6631, 0.3541, 0.1052], ["Ti", 0.4688, 0.5679, 0.5638], ["N", 0.2376, 0.2656, 0.3348], ["Ti", 0.5886, 0.7775, 0.0699], ["Mg", 0.6198, 0.6535, 0.8083], ["Ti", 0.3514, 0.9088, 0.2225], ["N", 0.5075, 0.2268, 0.3245], ["O", 0.6491, 0.7734, 0.4054], ["O", 0.8732, 0.3367, 0.9856], ["O", 0.7662, 0.3546, 0.3541], ["O", 0.0125, 0.4763, 0.7542], ["Ti", 0.4004, 0.5475, 0.8715], ["Mg", 0.7511, 0.9101, 0.3297], ["O", 0.8295, 0.6104, 0.3735], ["Ti", 0.9395, 0.6467, 0.0688], ["O", 0.083, 0.8593, 0.5506], ["Mg", 0.1069, 0.277, 0.5063], ["O", 0.8112, 0.9503, 0.7548], ["O", 0.9804, 0.8846, 0.3048], ["N", 0.468, 0.5473, 0.726], ["O", 0.3767, 0.1441, 0.5169], ["O", 0.731, 0.8692, 0.1554], ["Ti", 0.6231, 0.1928, 0.7557], ["O", 0.0567, 0.2025, 0.8786], ["N", 0.2904, 0.8836, 0.6615], ["N", 0.7586, 0.7269, 0.6813], ["Ti", 0.5041, 0.8544, 0.4515], ["Mg", 0.1752, 0.4861, 0.0032], ["O", 0.8657, 0.8198, 0.5005], ["O", 0.2382, 0.1035, 0.7342], ["Mg", 0.0761, 0.7576, 0.8802], ["O", 0.2205, 0.8228, 0.1559], ["O", 0.4821, 0.6951, 0.941], ["N", 0.2481, 0.6638, 0.8265], ["O", 0.164, 0.6811, 0.385], ["Ti", 0.8691, 0.5937, 0.7293], ["Mg", 0.2234, 0.2609, 0.8117], ["Mg", 0.4581, 0.517, 0.1246], ["Ti", 0.2747, 0.2146, 0.114], ["Mg", 0.327, 0.7601, 0.0169], ["Mg", 0.4546, 0.0166, 0.9607], ["Mg", 0.3693, 0.3076, 0.6007], ["O", 0.5348, 0.9575, 0.564], ["O", 0.6216, 0.5676, 0.5022], ["N", 0.4691, 0.8899, 0.1064], ["Ti", 0.1424, 0.9776, 0.6784], ["Mg", 0.2432, 0.7812, 0.5149], ["O", 0.114, 0.0796, 0.0772], ["N", 0.6903, 0.8278, 0.9287], ["Ti", 0.7338, 0.435, 0.9783], ["N", 0.3756, 0.4433, 0.4815], ["N", 0.5607, 0.0419, 0.8072], ["O", 0.2612, 0.4309, 0.8588], ["O", 0.315, 0.9044, 0.9086], ["O", 0.0697, 0.9383, 0.8181], ["Mg", 0.0642, 0.92, 0.1529], ["Ti", 0.0131, 0.2203, 0.0585], ["O", 0.6721, 0.1678, 0.5897], ["O", 0.2995, 0.594, 0.0732], ["O", 0.5226, 0.7939, 0.741], ["Ti", 0.353, 0.7978, 0.7804], ["O", 0.6537, 0.2751, 0.8956], ["O", 0.8378, 0.051, 0.4236], ["Ti", 0.8462, 0.154, 0.588], ["Ti", 0.6491, 0.8995, 0.7833], ["Ti", 0.1743, 0.5157, 0.7288], ["O", 0.7563, 0.5213, 0.8309], ["O", 0.8578, 0.5429, 0.5819], ["O", 0.3908, 0.3328, 0.1355], ["O", 0.9864, 0.7212, 0.737], ["N", 0.335, 0.0733, 0.2158]]}, "run_times": ["r²SCAN and HSE06 on the channel's crystal in our DFT code (4 atoms): 11 s on 16 vCPUs (Intel Xeon).", "melt, quench and vibrations of the glass with PET-MAD, 6 runs (118 atoms): 1,905 to 3,547 s each on 4 vCPUs (AMD EPYC).", "r²SCAN relaxation of the glass in our DFT code, 6 runs (118 atoms): 216 to 549 s each on 16 vCPUs (AMD EPYC).", "levels of the glass in our DFT code, once with HSE06 and twice with dielectric-dependent PBE0, 6 runs (118 atoms): 353 to 634 s each on 16 vCPUs (AMD EPYC).", "melt and quench of the insulator on the channel with PET-MAD, 10 runs (299 atoms): 1,092 to 2,667 s each on 16 vCPUs (AMD EPYC).", "r²SCAN relaxation of the stack in our DFT code, 10 runs (389 atoms): 417 to 727 s each on 16 vCPUs (AMD EPYC, Intel Xeon)."]}